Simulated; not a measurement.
{"formula": "Sc3RuGaAl2Ge2", "space_group": "Amm2", "property": "orbital make-up of the electronic states", "method": {"name": "r²SCAN, with Löwdin's projections of the states", "program": "our DFT code", "known_error": "In our tests on 61 crystals, our DFT code and VASP agreed within 0.05 eV on a centre and 1 point on a share nine times in ten, but another choice of orbitals often changes a share by 10 to 60% of itself, and typically moves a centre by 0.1 eV, or by 0.3 for an early metal's d and 0.7 for a metal's p."}, "notes": ["Our DFT code projects the states on free atoms' orbitals, made orthogonal by Löwdin's method, and our own script averages over energy, so counts and shares are approximate.", "A shell's centre is the mean energy of the middle 80% of its filled states, over all its element's atoms, and its marks are the means around their 10% and 90% points. Its count includes its share of the bonds, so a formally empty shell has one too.", "Energies are from the Fermi level, and states are counted down to −12 eV, or −17 for Sc 3d, Ga 4s, Ga 4p, Al 3p, Ge 4s and Ge 4p. A shell may have gaps between its marks, so its centre is a mean and needn't be a level. Weight in a distant band can pull a mark far out, and the centre too.", "Densities of states are of both spins, and are converged to about 5%, except beside narrow peaks and in dips. Those at the Fermi level are averaged over about 0.1 eV, so beside a steep edge they take in its tail.", "The rest of the states lies in shells that aren't named, such as most elements' outer s, or in no orbital, as between the atoms. Most metals' empty p shells aren't projected on, so their neighbours' counts and shares take in part of that weight.", "The d shell of Sc is wide enough to take in part of the neighbours' states, so its weight in the filled states and at the Fermi level can be too high."], "values": {"filled_shells": {"Sc 3d": {"electrons_per_atom": 1.8, "centre_eV": -2.15, "lower_mark_eV": -6.1, "upper_mark_eV": -0.5}, "Ru 4d": {"electrons_per_atom": 7.6, "centre_eV": -2.16, "lower_mark_eV": -4.1, "upper_mark_eV": -1.0}, "Ga 4s": {"electrons_per_atom": 1.1, "centre_eV": -7.09, "lower_mark_eV": -10.4, "upper_mark_eV": -2.5}, "Ga 4p": {"electrons_per_atom": 2.3, "centre_eV": -3.58, "lower_mark_eV": -8.5, "upper_mark_eV": -0.8}, "Al 3p": {"electrons_per_atom": 2.2, "centre_eV": -3.65, "lower_mark_eV": -8.8, "upper_mark_eV": -0.7}, "Ge 4s": {"electrons_per_atom": 1.3, "centre_eV": -9.21, "lower_mark_eV": -10.7, "upper_mark_eV": -4.4}, "Ge 4p": {"electrons_per_atom": 3.2, "centre_eV": -3.18, "lower_mark_eV": -6.3, "upper_mark_eV": -1.2}}, "states_at_the_fermi_level_per_eV_per_atom": 0.23, "mean_states_per_eV_per_atom_in_ranges_from_the_fermi_level": {"−1.5 to 0 eV": 0.48, "−0.3 to 0 eV": 0.23, "0 to 0.3 eV": 0.21, "0 to 1.5 eV": 0.49}, "shares_at_the_fermi_level_percent": {"Sc 3d": 58, "Ru 4d": 10, "Al 3p": 9, "Ge 4p": 8, "Ga 4p": 5, "Ga 4s": 1, "the rest": 9}, "states_at_the_fermi_level_per_eV_per_atom_of_its_element": {"Sc 3d": 0.41, "Ru 4d": 0.2, "Ga 4s": 0.014, "Ga 4p": 0.11, "Al 3p": 0.095, "Ge 4s": 0.004, "Ge 4p": 0.083}}, "structure": {"cell": {"a": 4.084, "b": 11.486, "c": 6.668}, "sites": [["Sc", "2a", 0, 0, 0], ["Sc", "4d", 0, 0.2089, 0.3713], ["Ru", "2a", 0, 0, 0.5858], ["Ga", "2b", 0.5, 0, 0.344], ["Al", "4e", 0.5, 0.1161, 0.6994], ["Ge", "4e", 0.5, 0.1681, 0.0801]], "relaxed_in": "r²SCAN", "starting_structure": "a calculated one from the Open Quantum Materials Database"}, "ground_state": {"method": "r²SCAN", "program": "our DFT code", "energy_above_hull_meV_per_atom": 14, "magnetic_order": "none"}, "notes_on_the_results": {"notes": ["Within 1.5 eV of the Fermi level the density of states, per eV and atom and averaged over about 0.1 eV, is highest (0.86) at +1.35 eV. Within 1.5 eV of the Fermi level it is lowest (0.21) at +0.15 eV."]}, "run_times": {"this_property": ["Our DFT code, r²SCAN single point with density of states (9 atoms, 324 k-points, 2,304-point k-mesh for the density of states): 40 s on 16 vCPUs (AMD EPYC)."]}}